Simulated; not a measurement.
{"fragment": "SiCl4", "formula": "SiCl4", "covered_by": "Co*, 24 in the cell, or 20.5 a nm²", "face": "CoSi(100)", "about": "Part of a network of reactions for the thermal atomic layer deposition of CoSi on itself. The slab was cut from the crystal at rev-vdW-DF2's lattice (a = 4.419 Å), and is 7.5 Å thick, with its lowest 50% of atoms held and Co and Si outermost. In rev-vdW-DF2 it had the lowest surface energy, by only 1 to 3%, of 29 endings of 6 low-index faces that aren't polar, each in its smallest cell, at chemical potentials midway between those of the film's equilibria with its two neighbouring solids. In rev-vdW-DF2's tests of this slab with Cl, CO and an adatom, a finer k-mesh than the energies' moved an energy of adsorption by up to 0.008 eV (0.5%), a wider cell (where the site was the same) by 0.005 eV (0.3%), and more held layers by 0.01 eV (0.7%), where the percentages are of those energies' mean size. The clean slab has no moment in rev-vdW-DF2, but r²SCAN+rVV10 has a magnetic state that is 20 meV an atom lower, which isn't used.", "method": "Plane-wave PAW DFT in our DFT code. rev-vdW-DF2 made the structures and vibrations, from starts that learned potentials proposed, and r²SCAN+rVV10, optB88-vdW and RPBE are single points on those structures. optB88-vdW is close kin to rev-vdW-DF2, so their agreement shows little. RPBE has no dispersion, so it binds large fragments too weakly, to the slab and to each other. A star marks what is adsorbed. Energies are electronic, with no zero-point energy unless they say so. PET-MAD ran with D3 dispersion. The slab is Co48Si48, with its lowest 48 atoms held, in a cell of 1.17 nm² by 27.5 Å, with a dipole correction. Its k-mesh is 2×2 shifted for structures and 3×3 for energies, which are extrapolated from a Gaussian smearing of 0.2 eV. Each energy had a search for lower electronic states. rev-vdW-DF2's also tested for a magnet, and the other methods have spin only where it found one. In a bond or a structure the slab's atoms are marked (s) and the layer's (l), and z is from the slab's highest atom under the layer alone. Atoms count as bonded within 1.22 times the sum of their covalent radii plus 0.1 Å, and hollows of different stacking aren't told apart. Wavenumbers are with the slab held still, so by the reduced mass the stretch of a bond to one of its atoms is too low, by up to about half where that atom is much the lighter. The layer is held still too, so the stretch of a heavy atom's bond to one of its light atoms can be several times too low. The layer serves as the surface. Its atoms stay near their places in the lowest arrangement found in which all touch the slab, and none of the slab's moves by over about 1.8 Å. Each energy is taken against that layer alone. Whatever the equation names is added to the whole layer. Whether such a layer would form, or last at a process's temperature, isn't tested here.", "the_layer_alone_in_rev-vdW-DF2": {"copies_by_their_bonds": {"Co to 1 Co and 1 Si": 12, "Co to 2 Co and 3 Si": 6, "Co to 3 Co and 2 Si": 6}, "contacts_of_bonding_length_between_copies": {"Co–Co": 72}}, "known_errors": ["Against 9 binding energies of H, O and small molecules on Ru, Rh and Ir, derived from measurements, the mean absolute error was 0.33 eV (29% of the mean size) in rev-vdW-DF2, 0.49 (43%) in r²SCAN+rVV10, 0.33 (29%) in optB88-vdW and 0.29 (25%) in RPBE. In rev-vdW-DF2, all of them were too strong. RPBE's error is mostly that of NH₃ and two alkanes, which it binds too weakly or not at all. In rev-vdW-DF2, 7 differences between them of over 0.2 eV (0.61 on average) were 25% off, and 100% had the right sign. So rev-vdW-DF2 missed our pass mark (0.2 eV and 25%, with differences under 50% off and 85% right in sign). Trends between faces are barely tested. No measured case had a halogen, a precursor or a large ligand, or was on Mo or a compound.", "That check is of clean faces. Among spectators only two values were checked, water's binding among O on Ru and CO's barrier to burning among O on Rh (with 0.44 of a layer, against the measured 0.5), and the mean absolute error was 0.18 eV (20% of the mean size) in rev-vdW-DF2, 0.33 (37%) in r²SCAN+rVV10, 0.18 (21%) in optB88-vdW and 0.27 (30%) in RPBE. These are too few for a pass.", "A lower arrangement may exist. A fragment that is no step's reactant has seldom had such a start.", "Of 161 random states and tops on covered faces, a search twice as long from another seed found one lower by over 0.1 eV for 29 (18%), by 1.12 eV at most, and only a higher one for 25. It found one for 1 of the 2 that had none.", "In 14 random cases with no spin in the narrower cells, VASP's r²SCAN+rVV10 gave the saddles' heights over their two ends within 0.008 eV of this program's on average (1.0% of their mean size), and 0.04 eV at worst."], "search": "The learned potential PET-MAD relaxed 112 starts, and then 96 changes to the lowest. The starts brought the free molecule down onto the layer, so a lower form may lie behind a barrier. Another learned potential relaxed the lowest again, with more starts. DFT relaxed 5 of the proposed structures.", "reaction": "SiCl4(g) → SiCl4*", "its_energy_eV": {"covered": {"rev-vdW-DF2": -0.62, "optB88-vdW": -0.7, "RPBE": 0.45, "signs": "differ, but only by RPBE's"}, "clean": {"rev-vdW-DF2": -0.63, "r²SCAN+rVV10": -0.74, "optB88-vdW": -0.71, "RPBE": 0.26}}, "rise_from_the_clean_face_eV": {"rev-vdW-DF2": 0.01, "optB88-vdW": 0.02, "RPBE": 0.19, "range": "0.18 eV, of values near zero (0.01 eV without RPBE)", "signs": "too near zero to tell"}, "in_rev-vdW-DF2": {"bonded": "Cl to 1 Co (×2)", "bonded_on_the_clean_face": "Cl to 1 Co", "bonds_to_the_slab_Å": {"Cl4–Co(l)": [2.48], "Cl5–Co(l)": [2.46]}, "own_bonds_Å": {"Cl1–Si2": 2.02, "Si2–Cl3": 2.03, "Si2–Cl4": 2.07, "Si2–Cl5": 2.07}, "bader_charge_e": -0.04, "bader_charges_e": {"Cl1": -0.72, "Si2": 2.82, "Cl3": -0.71, "Cl4": -0.71, "Cl5": -0.71}, "work_function_eV": {"the_layer_alone": 5.01, "with_it": 4.33}, "moment_of_the_cell_μB": {"the_layer_alone": 41.32, "with_it": 40.61}, "wavenumbers_cm-1": "19 25 31 43 66 72 144 145 193 197 200 367 520 566 599", "structure_Å": "Cl1 0.00 0.00 5.32; Si2 -1.95 -0.52 5.50; Cl3 -2.48 -0.69 7.46; Cl4 -2.30 -2.33 4.56; Cl5 -3.16 0.91 4.61; Co(l) -2.25 -1.80 2.14; Co(l) -3.07 0.52 2.18"}, "doubts": ["Some of these results are doubtful; see the notes after them."], "notes_on_the_results": {"doubts": ["SiCl4* has a moment, but r²SCAN+rVV10 would make the whole slab a magnet. So that method ran without spin, and its energy includes rev-vdW-DF2's change with spin, of -4.69 eV.", "The layer alone has a moment, but r²SCAN+rVV10 would make the whole slab a magnet. So that method ran without spin, and its energy includes rev-vdW-DF2's change with spin, of -4.89 eV."]}, "run_times": ["a search for a fragment's layers with the learned potential PET-MAD (124 atoms): 4,373 s on 16 vCPUs (AMD EPYC).", "anneals by molecular dynamics, and relaxations with a learned potential, and not DFT (120 atoms): 119 s on one shared H100.", "relaxations with a learned potential, and not DFT, 2 runs (120 to 125 atoms): 2 to 19 s each on one shared H100.", "rev-vdW-DF2 relaxation of a slab in our DFT code, 9 runs (120 to 125 atoms): 285 to 978 s each on 16 vCPUs (AMD EPYC, Intel Xeon).", "rev-vdW-DF2 single point on a slab in our DFT code, with a search for lower electronic states, 3 runs (120 to 125 atoms): 258 to 359 s each on 32 vCPUs (AMD EPYC).", "a search for a fragment's poses with the learned potential PET-MAD (125 atoms): 1,087 s on 16 vCPUs (AMD EPYC).", "r²SCAN+rVV10 single point on a slab in our DFT code, with a search for lower electronic states, 2 runs (120 to 125 atoms): 289 to 316 s each on 16 vCPUs (AMD EPYC).", "rev-vdW-DF2 single point on a slab in our DFT code, with a search for lower electronic states, 3 runs (120 to 125 atoms): 65 to 682 s each on 16 vCPUs (AMD EPYC, Intel Xeon).", "optB88-vdW single point on a slab in our DFT code, with a search for lower electronic states, 2 runs (120 to 125 atoms): 281 to 334 s each on 32 vCPUs (AMD EPYC).", "RPBE single point on a slab in our DFT code, with a search for lower electronic states, 2 runs (120 to 125 atoms): 314 to 419 s each on 32 vCPUs (AMD EPYC).", "rev-vdW-DF2 force constants of an adsorbate by finite differences in our DFT code (125 atoms): 4,479 s on 16 vCPUs (Intel Xeon)."]}